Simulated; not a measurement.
{"formula": "Fe3Ir3Ga2", "space_group": "Pmmm", "property": "magnetic ground state among collinear orders", "method": {"name": "r²SCAN", "program": "dft", "known_error": "On metals of V to Ni other than oxides and halides in our tests, it told rightly whether a magnet has a net moment or is an antiferromagnet in 82 of 96, made strong magnets' net moments 14% too large on average, and gave moments to 13 of 22 that have no magnetic order. Its competing phases and elements may have used any of our builds. Put on one zero, their energies agreed within 0.13 meV per atom in nine of ten, but about one magnetic run in fifty ended in another state."}, "notes": ["The moments are spins alone, and a site's is that within a sphere whose radius is about 0.4 of its atom's shortest bond.", "A label such as Fe1 counts that element's sites, in the structure's order.", "The values with spin–orbit coupling rest on a further run, with no atom moved and the spins started along c. All the others leave it out.", "r²SCAN puts the magnetic metals Cr, Fe and Co too low in energy beside many of their compounds, so one that has been made can seem unstable, most of all where that element is among its competing phases.", "Plain r²SCAN's moments in the antiferromagnetic metals that we tested were about right where the measured ones are large, but 1 to 2 μB too high where those are about 2 μB or less. Plain r²SCAN also gives moments, small or large, to many metals that have no magnetic order."], "caution": "Some of these results are doubtful; see the notes after them.", "values": {"magnetic_order": "antiferromagnetic", "kind_of_order_is_decided_in_this_method": false, "net_moment_μB_per_formula_unit": 0.0, "site_moments_μB": {"Fe1": [2.65, -2.65], "Fe2": [3.23, -3.23], "Ir2": [0.52, -0.52]}, "with_spin_orbit": {"sizes_of_spin_moments_μB": {"Fe": {"from": 2.63, "to": 3.21}, "Ir": {"from": 0.0, "to": 0.48}}}, "without_it_on_the_same_k_points": {"sizes_of_spin_moments_μB": {"Fe": {"from": 2.62, "to": 3.22}, "Ir": {"from": 0.0, "to": 0.5}}}, "list_of_orders": [{"order": "the ground state's order (spins opposed in none of the Fe1–Fe2 pairs at 2.54 Å, all of the Fe2–Fe2 pairs at 3.10 Å and none of the Fe1–Fe1 pairs at 4.27 Å)", "energy_meV_per_magnetic_atom": -1.1}, {"order": "parallel spins", "energy_meV_per_magnetic_atom": 0}, {"order": "spins opposed in none of the Fe1–Fe2 pairs at 2.54 Å, none of the Fe2–Fe2 pairs at 3.10 Å and half of the Fe1–Fe1 pairs at 4.27 Å", "energy_meV_per_magnetic_atom": 35}, {"order": "spins opposed in all of the Fe1–Fe2 pairs at 2.54 Å, all of the Fe2–Fe2 pairs at 3.10 Å and all of the Fe1–Fe1 pairs at 4.27 Å", "energy_meV_per_magnetic_atom": 209}]}, "structure": {"cell": {"a": 4.206, "b": 4.275, "c": 5.932}, "sites": [["Fe", "1a", 0, 0, 0], ["Fe", "2s", 0.5, 0, 0.2432], ["Ir", "1c", 0, 0, 0.5], ["Ir", "1f", 0.5, 0.5, 0], ["Ir", "1h", 0.5, 0.5, 0.5], ["Ga", "2r", 0, 0.5, 0.2479]], "relaxed_in": "r²SCAN", "starting_structure": "a calculated one from the Alexandria database"}, "ground_state": {"method": "r²SCAN", "program": "dft", "energy_above_hull_meV_per_atom": 55}, "notes_on_the_results": {"notes": ["By their coarse meshes of k-points, the list's energies can be several meV off.", "The crystal lies 55 meV per atom above another structure of this formula, one from our own calculations in space group Ibam.", "The magnetic order is undecided, since the lowest states are too close to rank with confidence. One of them has a net moment of 9.9 μB per formula unit, and the values are for another. Spins are parallel out to 2.89 Å, and opposed in all of the Fe2–Fe2 pairs at 3.05 Å and in none of the Fe1–Fe1 pairs at 4.21 Å. The spins form (001) layers 1.4 to 3.0 Å apart, three up and three down.", "This is the lowest state found from 20 collinear starts. The list's distances and energies, per Fe, are from rougher runs with fewer k-points, on the structure relaxed from parallel spins. With the two compared states relaxed and with the full k-points, this state lies 1.9 meV per Fe below parallel spins. The list leaves out further states, from +40 up."]}}